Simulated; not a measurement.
{"formula": "Sc5As2Se", "space_group": "Pnma", "property": "surface energy and work function", "of": {"face": "(1 0 0)", "terminations": ["2 Sc, with Se at 0.56 Å beneath it as cut", "2 As, with Sc at 0.36 Å beneath it as cut"]}, "method": {"name": "r²SCAN on a slab", "program": "dft", "known_error": "In our r²SCAN tests, work functions were 0.2 eV too low on average and up to 0.7 (37 faces of 16 crystals), and five elements' mean surface energies within 21% of measurement; compounds' are untested."}, "notes": ["The surface stress is rough: in our test on one face of a metal, it went from 0.8 to 1.9 N/m with the mesh and the thickness.", "The slab's two sides differ, so its energy and stress are their means, and any pair of numbers is in the order of the terminations.", "The slab is bare and stoichiometric. A learned potential (PET-OMat) chose its cut and starting positions, from which r²SCAN relaxed it, with its middle held. A reconstruction may have been missed, and no other thickness was tried."], "values": {"mean_surface_energy_J_per_m2": 1.16, "work_function_eV": [3.47, 3.4], "mean_tensile_surface_stress_averaged_over_directions_N_per_m": 1.2, "outer_atoms_move_out_from_slab_middle_A": [{"Sc": -0.24}, {"As": -0.14}]}, "structure": {"cell": {"a": 10.726, "b": 8.114, "c": 7.215}, "sites": [["Sc", "4c", 0.0025, 0.25, 0.0267], ["Sc", "4c", 0.2204, 0.25, 0.3414], ["Sc", "4c", 0.2936, 0.25, 0.85], ["Sc", "8d", 0.0704, 0.0542, 0.6914], ["As", "8d", 0.1729, 0.5078, 0.0664], ["Se", "4c", 0.4822, 0.25, 0.0852]], "relaxed_in": "r²SCAN", "starting_structure": "a calculated one from the Alexandria database", "slab": {"atoms": 32, "thickness_A": 10.7, "surface_cell": {"a": 7.22, "b": 8.11, "gamma": 90.0}}}, "ground_state": {"method": "r²SCAN", "program": "dft", "energy_above_hull_meV_per_atom": 32, "magnetic_order": "none"}, "notes_on_the_results": {"notes": ["The cut breaks 20.5 Sc–Sc (3.09 to 3.52 Å), 17.1 Sc–As (2.79 to 3.16 Å) and 5.1 Sc–Se (2.61 to 3.36 Å) bonds per nm², for the two new faces together.", "Another cut of this face gives 1.23 J/m², as the mean of its two sides.", "Another cut of this face gives 1.18 J/m²."]}, "run_times": {"this_property": ["The learned potential PET-OMat, first guess at the structure, which DFT may not use (32 atoms): 9 s on 4 vCPUs (Intel Xeon).", "The learned potential PET-OMat, screening and relaxations of candidate slabs, 3 runs (at most 112 atoms): from 48 s (1 face) to 3.3 min (12 faces) on 16 vCPUs (AMD EPYC), summing to 5.8 min.", "r²SCAN relaxation in a fixed cell, 5 runs (cell with vacuum): from 81 s to 6.8 min (both of those: 64 atoms, 15 k-points, 6 steps) on 16 vCPUs (Intel Xeon), summing to 15 min.", "r²SCAN single point, 8 runs: from 63 s (32 atoms, 392 k-points) to 5.0 min (64 atoms, 28 k-points, cell with vacuum) on 16 vCPUs (Intel Xeon), summing to 15 min.", "r²SCAN single point (32 atoms, 390 k-points): 10 min on 4 vCPUs (Intel Xeon).", "Together these used 10 vCPU-hours.", "These runs were for 5 cuts of its faces together."]}}